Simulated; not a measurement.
{"formula": "Y2PtAgAl4", "space_group": "Amm2", "property": "electric field gradients and quadrupole couplings", "method": {"name": "r²SCAN", "program": "dft", "known_error": "These runs use's own PAW data, which differ from the ground state's."}, "notes": ["The gradients are for atoms at rest. Vzz is the tensor's principal value of largest size. A coupling is the size of eQVzz/h, for the isotope's tabulated quadrupole moment Q (Stone, IAEA, INDC(NDS)-0833, 2021). A site's number counts its element's sites in the structure's order.", "Spin–orbit coupling is left out, which can move the gradients at and beside Pt. In our tests it moved some heavy elements' by next to nothing, and Bi's in Bi₂Se₃ by over half.", "We haven't compared a gradient at Pt with measurement, so the known error doesn't cover it."], "caution": "Some of these results are doubtful; see the notes after them.", "structure": {"cell": {"a": 6.828, "b": 4.364, "c": 10.29}, "sites": [["Y", "2a", 0, 0, 0], ["Y", "2b", 0.5, 0, 0.1523], ["Pt", "2a", 0, 0, 0.2831], ["Ag", "2b", 0.5, 0, 0.8678], ["Al", "4c", 0.192, 0, 0.7123], ["Al", "4c", 0.2986, 0, 0.4388]], "relaxed_in": "r²SCAN", "starting_structure": "a calculated one from the Open Quantum Materials Database"}, "values": {"sites": {"Y1": {"Vzz_1e21_V_per_m2": -6.88, "asymmetry": 0.88}, "Y2": {"Vzz_1e21_V_per_m2": 3.5, "asymmetry": 0.85}, "Pt": {"Vzz_1e21_V_per_m2": 13.3, "asymmetry": 0.03, "Vzz_axis": "along a"}, "Ag": {"Vzz_1e21_V_per_m2": 4.17, "asymmetry": 0.4}, "Al1": {"Vzz_1e21_V_per_m2": 2.09, "asymmetry": 0.15, "isotope": "27Al", "quadrupole_coupling_size_MHz": 7.41, "highest_NQR_line_MHz": 2.21}, "Al2": {"Vzz_1e21_V_per_m2": 1.17, "asymmetry": 0.73, "isotope": "27Al", "quadrupole_coupling_size_MHz": 4.13, "highest_NQR_line_MHz": 1.14}}}, "ground_state": {"method": "r²SCAN", "program": "dft", "energy_above_hull_meV_per_atom": 28, "magnetic_order": "none"}, "notes_on_the_results": {"notes": ["By Löwdin's projections in the DFT code, Pt's d orbitals hold 8.97 electrons, and dxy + dx²−y² − (dxz + dyz)/2 − dz² is +0.03, with z along the axis of Vzz. These counts move charge from anions to cations, so they compare only between sites with like neighbours, and to about 0.03 electron. A positive imbalance makes Vzz more positive, but uneven p orbitals, which aren't counted, often outweigh it.", "The gradient at Pt is what is left of large parts that cancel.", "At Y1, Y2, Ag, Al1 and Al2, a coarser mesh of k-points may change the gradient by up to a quarter, or by 0.04 × 10²¹ V/m² where it is small.", "Where the asymmetry is near 1, Vzz's sign and axis say little."]}, "run_times": {"this_property": ["r²SCAN single point with electric field gradients (8 atoms, 2,700 k-points): 89 s on 4 vCPUs (Intel Xeon).", "r²SCAN single point with electric field gradients on a coarser k-mesh as a check (8 atoms, 1,344 k-points): 96 s on 4 vCPUs (Intel Xeon).", "r²SCAN single point (8 atoms, 576 k-points): 23 s on 4 vCPUs (AMD EPYC).", "Together these used 14 vCPU-minutes."]}}